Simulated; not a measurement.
{"step": "AlClI2* → AlI2* + Cl*", "face": "CoAl(110)", "about": "Part of a network of reactions for the thermal atomic layer deposition of CoAl on itself. The slab was cut from the crystal at rev-vdW-DF2's lattice (a = 2.839 Å), and is 6.2 Å thick, with its lowest 50% of atoms held and Al and Co outermost. It's the face that NiAl and RhAl have lowest in rev-vdW-DF2, and its surface energy is 5% above that of CoAl's own lowest, (210), at the middle of the film's range of chemical potentials. In rev-vdW-DF2's tests of this slab with Cl, CO and an adatom, a finer k-mesh than the energies' moved an energy of adsorption by up to 0.02 eV (0.8%), a wider cell (where the site was the same) by 0.006 eV (0.3%), and more held layers by 0.04 eV (1.9%), where the percentages are of those energies' mean size. The clean slab has no moment in rev-vdW-DF2, but r²SCAN+rVV10 has a magnetic state that is 41 meV an atom lower, which isn't used.", "method": "Plane-wave PAW DFT in our DFT code. rev-vdW-DF2 made the structures and vibrations, from starts that learned potentials proposed, and r²SCAN+rVV10, optB88-vdW and RPBE are single points on those structures. optB88-vdW is close kin to rev-vdW-DF2, so their agreement shows little, and RPBE has no dispersion, so it binds large fragments too weakly. A star marks what is adsorbed. Each fragment is alone in its cell on a clean face, where a film that grows is crowded and rough. Energies are electronic, with no zero-point energy unless they say so. The slab is Al32Co32, with its lowest 32 atoms held, in a cell of 0.91 nm² by 22.5 Å, with a dipole correction. Its k-mesh is 2×2 shifted for structures and 3×3 shifted for energies, which are extrapolated from a Gaussian smearing of 0.2 eV. Each energy had a search for lower electronic states. rev-vdW-DF2's also tested for a magnet, and the other methods have spin only where it found one. Wavenumbers are with the slab held still, so by the reduced mass the stretch of a bond to one of its atoms is too low, by up to about half where that atom is much the lighter. Reactants and products are each at their lowest found, and apart, from runs that aren't among those timed here. Free molecules and solids were relaxed in rev-vdW-DF2 too, in cells and meshes of their own, and each method has one cutoff for them and the slab. Atoms count as bonded within 1.22 times the sum of their covalent radii plus 0.1 Å, and hollows of different stacking aren't told apart.", "search": "The learned potential PET-MAD began 18 scans and 40 guesses with the bonds half made, and refined the lowest, which it also tried at 24 other places. Another learned potential climbed from 32 copies of the lowest tops. DFT tried 4 of the lowest paths, and a lower one may exist. Moves between sites and conformers are taken to be faster than the step. One calculator jumped between all these structures, which is the likely cause of any warning on its trajectory's energy.", "known_errors": ["Against 15 barriers of small molecules on Ru, Rh, Ir and NiAl, derived from measurements (three are those of functionals that match molecular beams, one of them RPBE), the mean absolute error was 0.41 eV (46% of the mean size) in rev-vdW-DF2, 0.50 (55%) in r²SCAN+rVV10, 0.35 (39%) in optB88-vdW and 0.16 (18%) in RPBE. On average rev-vdW-DF2 put the 7 from the gas 0.56 eV (77%) too low, the 5 splittings on the surface 0.29 eV (31%) too low and the 3 recombinations 0.28 eV (22%) too high. In rev-vdW-DF2, 29 differences between them of over 0.2 eV (0.87 on average) were 58% off, and 86% had the right sign. So rev-vdW-DF2 missed our pass mark (0.2 eV and 25%, with differences under 50% off and 85% right in sign). RPBE met it. Trends between faces are barely tested. No measured case had a halogen, a precursor or a large ligand, or was on Mo or a silicide.", "In all 26 whole reactions that were checked against tabulated enthalpies (of metal halides, carbonyls and RuO₄), all four methods put the way from the gaseous precursor to the film too far uphill, by a mean 1.6 to 1.9 eV a molecule (47% to 57% of the mean size). Their spread doesn't show this error, and how it's shared among the steps is unknown.", "A random 162 steps were searched again on PET-MAD alone, about three times as hard and from another seed. In rev-vdW-DF2 its top was over 0.1 eV lower (about 14% of a typical barrier) in 24, and that much higher in 11. Only 10 of the lower ones were converged saddles that lead to the products, and those were at most 0.5 eV lower.", "As a test of the program alone, VASP made r²SCAN+rVV10 single points on the same structures for 1099 steps of smaller fragments without spin. Its barriers differed from our DFT code's by a mean 0.004 eV (0.6% of their mean size), and by at most 0.03."], "outcome": "The top is a saddle that was converged on DFT's forces, with a negative curvature along its mode. DFT relaxations from its two sides gave the structures before and after it. Those could stop at 0.05 eV/Å, so either may be a shelf and no true minimum.", "top_above_the_reactants_eV": {"rev-vdW-DF2": 1.04, "r²SCAN+rVV10": 1.13, "optB88-vdW": 0.95, "RPBE": 1.1, "range": "0.18 eV, 17% of their mean size (0.18 eV without RPBE)"}, "top_above_the_free_molecule_eV": {"rev-vdW-DF2": -2.49, "r²SCAN+rVV10": -2.75, "optB88-vdW": -2.38, "RPBE": -1.02, "range": "1.73 eV, 80% of their mean size (0.37 eV without RPBE)", "signs": "agree"}, "reaction_energy_eV": {"rev-vdW-DF2": 0.19, "r²SCAN+rVV10": 0.12, "optB88-vdW": 0.17, "RPBE": 0.11, "range": "0.08 eV, 54% of their mean size (0.07 eV without RPBE)", "signs": "agree"}, "rates": {"about": "By transition-state theory, at kT/h over the highest in free energy of the top and the two sides, with no tunnelling, diffusion or count of equivalent paths. Where two fragments meet, a constant is per site, and is to be multiplied by both coverages. The adsorbate's atoms vibrate harmonically on a rigid slab, with imaginary modes and those under 50 cm⁻¹ raised to that, which understates the entropy of what is loosely bound.", "°C": [200, 300, 400], "forward": {"rev-vdW-DF2_zero_point_change_to_the_top_eV": -0.02, "rev-vdW-DF2_prefactor_over_the_top_at_300_°C_per_s": "6.6e+12", "log10_rate_constant_per_s": {"rev-vdW-DF2": [1.9, 3.8, 5.2], "r²SCAN+rVV10": [1.0, 3.1, 4.5], "optB88-vdW": [2.9, 4.7, 5.9], "RPBE": [1.3, 3.3, 4.8], "range": [1.9, 1.6, 1.4], "range_without_RPBE": [1.9, 1.6, 1.4]}}, "backward": {"rev-vdW-DF2_zero_point_change_to_the_top_eV": -0.02, "rev-vdW-DF2_prefactor_over_the_top_at_300_°C_per_s": "1.1e+13", "log10_rate_constant_per_s": {"rev-vdW-DF2": [4.2, 5.8, 6.9], "r²SCAN+rVV10": [2.5, 4.4, 5.7], "optB88-vdW": [4.9, 6.4, 7.4], "RPBE": [2.7, 4.6, 5.8], "range": [2.4, 2.0, 1.7], "range_without_RPBE": [2.4, 2.0, 1.7]}}, "from_the_gas": {"about": "Of an ideal gas that is trapped at every collision, and then either leaves or takes this step, on 15 sites a nm².", "collisions_per_site_and_s_at_10_Pa": [4500.0, 4100.0, 3800.0], "log10_chance_per_collision": {"rev-vdW-DF2": [0.0, 0.0, 0.0], "r²SCAN+rVV10": [0.0, 0.0, 0.0], "optB88-vdW": [0.0, 0.0, 0.0], "RPBE": [0.0, 0.0, 0.0], "range": [0.0, 0.0, 0.0], "range_without_RPBE": [0.0, 0.0, 0.0]}}}, "in_rev-vdW-DF2": {"apart": {"AlClI2*": "Al to 2 Al and 2 Co; I to 2 Al and 2 Co (×2)", "AlI2*": "Al to 2 Al and 2 Co; I to 2 Al and 2 Co", "Cl*": "Cl to 1 Al and 2 Co"}, "along_the_path": {"before": {"eV_against_the_top_on_the_structures_mesh": -0.07, "parting_Al1–Cl2_Å": 2.4, "bonded": "Al to 2 Al and 1 Co; Cl to 1 Co; I to 1 Co (×2)"}, "top": {"eV_against_the_top_on_the_structures_mesh": 0.0, "parting_Al1–Cl2_Å": 3.06, "bonded": "Al to 2 Al and 1 Co; Cl to 1 Al and 1 Co; I to 1 Co (×2)"}, "after": {"eV_against_the_top_on_the_structures_mesh": -0.14, "parting_Al1–Cl2_Å": 3.8, "bonded": "Al to 3 Al and 1 Co; Cl to 1 Al and 2 Co; I to 1 Co (×2)"}}, "at_the_top": {"bonds_to_the_slab_Å": {"Al1–Co(s)": [2.19], "Al1–Al(s)": [2.97, 3.13], "Cl2–Co(s)": [2.32], "Cl2–Al(s)": [2.46], "I3–Co(s)": [2.74], "I4–Co(s)": [2.77]}, "own_bonds_Å": {"Al1–I3": 2.69, "Al1–I4": 2.71}, "bader_charge_e": -0.16, "bader_charges_e": {"Al1": 1.61, "Cl2": -0.7, "I3": -0.53, "I4": -0.54}, "work_function_eV": {"clean": 5.0, "with_it": 4.64}, "d_band_centre_of_the_bonded_atoms_when_clean_eV": -0.72, "largest_move_of_a_slab_atom_Å": 0.16, "wavenumbers_cm-1": "33i 31 36 42 46 59 99 111 130 215 247 346", "structure_Å": "Al1 0.00 0.00 1.88; Cl2 2.80 -1.24 1.92; I3 1.26 2.24 2.68; I4 -1.57 -2.06 2.70; Al(s) 2.22 0.03 -0.10; Al(s) 0.63 -2.31 -0.14; Co(s) -0.21 0.02 -0.30; Co(s) 3.13 -2.29 -0.12; Co(s) 1.43 2.34 -0.05; Co(s) -1.83 -2.27 -0.05"}}, "notes": ["No barrier was sought between the gas and its adsorbed state."], "doubts": ["Some of these results are doubtful; see the notes after them."], "notes_on_the_results": {"doubts": ["AlI2* is 0.52 eV higher in rev-vdW-DF2 in the lowest pose found with no bond past the usual limit."]}, "run_times": ["a search for a fragment's poses with the learned potential PET-MAD (68 atoms): 520 s on 16 vCPUs (AMD EPYC).", "a search for a step's saddles with the learned potential PET-MAD (68 atoms): 1,073 s on 16 vCPUs (AMD EPYC).", "rev-vdW-DF2 search for a saddle and its ends in our DFT code, with the learned potential PET-MAD choosing the steps, 5 runs (68 atoms): 208 to 665 s each on 16 vCPUs (AMD EPYC, Intel Xeon).", "rev-vdW-DF2 relaxation of a slab in our DFT code (64 atoms): 17 s on 16 vCPUs (AMD EPYC).", "rev-vdW-DF2 single point on a slab in our DFT code, with a search for lower electronic states, 3 runs (64 to 68 atoms): 11 to 319 s each on 16 vCPUs (AMD EPYC).", "r²SCAN+rVV10 single point on a slab in our DFT code, with a search for lower electronic states, 2 runs (64 to 68 atoms): 62 to 72 s each on 16 vCPUs (AMD EPYC).", "optB88-vdW single point on a slab in our DFT code, with a search for lower electronic states, 2 runs (64 to 68 atoms): 22 to 23 s each on 16 vCPUs (AMD EPYC).", "RPBE single point on a slab in our DFT code, with a search for lower electronic states, 2 runs (64 to 68 atoms): 15 to 98 s each on 16 vCPUs (AMD EPYC, Intel Xeon).", "searches for saddles and their ends with a learned potential, and not DFT (68 atoms): 18 s on one shared H100.", "rev-vdW-DF2 force constants of an adsorbate by finite differences in our DFT code (68 atoms): 482 s on 16 vCPUs (Intel Xeon)."]}